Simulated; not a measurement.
{"formula": "Pd3Bi2S2", "space_group": "C2/m", "property": "Seebeck coefficient against doping and temperature", "of": {"carriers": "electrons"}, "method": {"name": "Boltzmann equation at a constant relaxation time, on HSE06's bands with spin–orbit coupling, as our own script fitted them to its levels and r²SCAN's", "program": "The DFT code and BoltzTraP2 26.3.1", "known_error": "In our tests on five undoped semimetals at 300 K, it had the wrong sign in two, and missed the measured coefficients by 8 to 79 μV/K, while it gave another, Fe₂VAl, a false gap of about 1 eV. In later tests with the DFT code on ScAs and WSi₂, whose bands overlap by over 1 eV, it had the right signs, and missed their small coefficients by up to 7 μV/K. Our only test on a doped crystal whose bands overlap by over 0.1 eV in r²SCAN was Cu₃SbSe₄, which is really a semiconductor, and there it missed measured coefficients by up to 370 μV/K."}, "notes": ["Each mass is that of one parabolic band with as many electrons and the same conductivity or Seebeck coefficient. Those are of the electrons alone, and count the undoped crystal's own among them.", "The values without an axis are for grains of all orientations side by side. In so low a symmetry the axes are the conductivity's principal ones, which are found anew at each doping and temperature.", "While one sign of carrier conducts, the coefficient depends on how the relaxation time changes with energy, and not on its length. The second set of values has scattering in proportion to the density of states, which in doped crystals missed measurements by more, nearly always falling short, and sometimes had the wrong sign. Among undoped semimetals it had the measured sign in CoSi, NbP, NbAs, TaAs and ScAs, but on r²SCAN's bands not in Fe₂VAl.", "Doping only moves the Fermi level in the static crystal's bands, which is crude at 10²¹ per cm³. Phonon drag and polarons are left out, and whether the crystal can be so doped or so heated isn't calculated.", "The remaining notes are on the crystal's structure and ground state.", "A real form can lie above another if it is made at high pressure or temperature. DFT can also misrank two forms, as r²SCAN puts rutile above anatase, and hcp Co above bcc."], "caution": "Some of these results are doubtful; see the notes after them.", "structure": {"cell": {"a": 11.916, "b": 8.387, "c": 8.335, "beta": 134.25}, "sites": [["Pd", "4e", 0.25, 0.25, 0], ["Pd", "4g", 0, 0.2227, 0], ["Pd", "4i", 0.4728, 0, 0.6948], ["Bi", "4i", 0.2474, 0, 0.2366], ["Bi", "4i", 0.2802, 0, 0.783], ["S", "8j", 0.0225, 0.2206, 0.3032]], "relaxed_in": "r²SCAN", "starting_structure": "a calculated one from the Materials Project"}, "values": {"net_doping_per_cm3": [1e+18, 1e+19, 1e+20, 1e+21], "seebeck_coefficient_microvolt_per_K": {"300 K": [-5, -5, -5, -2], "600 K": [-9, -9, -9, -5], "900 K": [-12, -12, -12, -7]}, "seebeck_coefficient_with_scattering_by_density_of_states_microvolt_per_K": {"300 K": [-10, -10, -10, -5], "600 K": [-13, -13, -13, -8], "900 K": [-13, -13, -13, -7]}, "seebeck_coefficient_by_axis_microvolt_per_K": {"best conducting": {"300 K": [-2, -2, -2, 1], "600 K": [-6, -6, -5, -1], "900 K": [-9, -9, -9, -4]}, "second": {"300 K": [-9, -9, -8, -3], "600 K": [-15, -15, -14, -6], "900 K": [-18, -18, -18, -9]}, "third": {"300 K": [-4, -4, -5, -8], "600 K": [-7, -7, -7, -11], "900 K": [-7, -7, -8, -12]}}, "conductivity_over_relaxation_time_1e18_per_ohm_m_s": {"300 K": [190, 190, 190, 200], "600 K": [190, 190, 190, 190], "900 K": [180, 180, 180, 190]}, "conductivity_over_relaxation_time_by_axis_1e18_per_ohm_m_s": {"best conducting": {"300 K": [260, 260, 260, 260], "600 K": [260, 260, 260, 260], "900 K": [250, 250, 250, 250]}, "second": {"300 K": [200, 200, 200, 210], "600 K": [190, 190, 200, 210], "900 K": [190, 190, 190, 200]}, "third": {"300 K": [110, 110, 110, 110], "600 K": [110, 110, 110, 110], "900 K": [110, 110, 110, 120]}}, "undoped_seebeck_coefficient_microvolt_per_K": {"300 K": -5, "600 K": -9, "900 K": -12}, "undoped_seebeck_coefficient_with_scattering_by_density_of_states_microvolt_per_K": {"300 K": -10, "600 K": -13, "900 K": -13}, "undoped_seebeck_coefficient_by_axis_microvolt_per_K": {"best conducting": {"300 K": -2, "600 K": -6, "900 K": -9}, "second": {"300 K": -9, "600 K": -15, "900 K": -18}, "third": {"300 K": -4, "600 K": -7, "900 K": -7}}, "undoped_conductivity_over_relaxation_time_1e18_per_ohm_m_s": {"300 K": 190, "600 K": 190, "900 K": 180}, "undoped_conductivity_over_relaxation_time_by_axis_1e18_per_ohm_m_s": {"best conducting": {"300 K": 260, "600 K": 260, "900 K": 250}, "second": {"300 K": 200, "600 K": 190, "900 K": 190}, "third": {"300 K": 110, "600 K": 110, "900 K": 110}}, "undoped_carriers_of_each_sign_per_cm3": {"300 K": 1.4e+21, "600 K": 1.4e+21, "900 K": 1.5e+21}, "fermi_level_above_the_conduction_band_bottom_eV": {"300 K": [0.48, 0.48, 0.48, 0.56], "600 K": [0.48, 0.48, 0.49, 0.56], "900 K": [0.48, 0.48, 0.49, 0.56]}, "conductivity_mass_in_electron_masses": {"300 K": [0.38, 0.38, 0.39, 0.45], "600 K": [0.41, 0.41, 0.41, 0.48], "900 K": [0.45, 0.45, 0.45, 0.52]}, "seebeck_mass_in_electron_masses": {"300 K": [0.91, 0.91, 0.9, 0.75], "600 K": [0.87, 0.87, 0.86, 0.72], "900 K": [0.84, 0.84, 0.83, 0.71]}, "highest_power_factor_over_relaxation_time_1e10_W_per_m_K2_s": {"300 K": 0.45, "600 K": 1.5, "900 K": 2.6}, "doping_at_that_power_factor_per_cm3": {"300 K": 1e+17, "600 K": 1e+17, "900 K": 1e+17}, "seebeck_coefficient_at_that_power_factor_microvolt_per_K": {"300 K": -5, "600 K": -9, "900 K": -12}, "overlap_of_these_bands_eV": 1.94}, "ground_state": {"method": "r²SCAN", "program": "dft", "energy_above_hull_meV_per_atom": 11, "magnetic_order": "none"}, "notes_on_the_results": {"notes": ["The bands are r²SCAN's, corrected by a fit to HSE06's own levels at 49 k-points. Near the edges the fit misses a point that is left out of it by about 7 meV, on average.", "The bands have an overlap of 1.94 eV, against an overlap of 1.64 eV in r²SCAN with spin–orbit coupling. A narrow gap or an overlap can change much with the method, and these results with it. HSE06 was made self-consistent on a thin k-mesh, which can widen a narrow gap by about 0.05 eV.", "Within 0.3 eV of their bottom, the conduction bands have minima at the zone-boundary point k = (1, 0, 0) (one valley), at the zone-boundary point k = (0, 0, 0.5) (one valley, 0.06 eV higher) and at a point near k = (0.48, 0.52, −0.18) (4 valleys, 0.16 eV higher). Here k is in the reciprocal axes of the conventional cell. Valleys with a barrier of under 15 meV between them count as one.", "BoltzTraP2 interpolated the bands from 810 k-points that symmetry leaves distinct, and misses further points in and around the overlap by about 9 meV.", "If the real crystal has a gap, even HSE06 may leave it too narrow or closed, since the structure was relaxed without one, which can move the bonds that set it.", "The undoped crystal's own electrons and holes change the coefficient by 10 μV/K or more up to 10²¹ per cm³ at 300 K, up to 10²¹ at 600 K and up to 10²¹ at 900 K, and the second set's often at heavier doping and lower temperature too. Those values hang on the overlap, and on giving electrons and holes the same relaxation time.", "The undoped values hang on the overlap, and the coefficient above all on the assumption that electrons and holes have the same relaxation time.", "The highest power factor is sought among the dopings of 10¹⁷ to 10²¹ per cm³ that give the coefficient the carriers' own sign, and leave the Fermi level within 0.5 eV of the overlap. At 300, 600 and 900 K it is still rising at one of those limits. At 300, 600 and 900 K its coefficient is under 100 μV/K in size, so the carriers' own conduction of heat would leave a poor thermoelectric.", "The remaining notes are on the crystal's structure and ground state.", "The crystal lies 11 meV per atom above another structure of this formula, one from the Materials Project in space group I2_13."]}, "run_times": {"this_property": ["r²SCAN+SOC single point with band energies, 16 runs (14 atoms, 192 k-points): from 65 s (bands at 67 k-points) to 3.3 min (bands at 66 k-points) on 16 vCPUs (Intel Xeon), summing to 27 min.", "Gaussian-process model of a hybrid's correction to the bands, 4 runs: 1 to 2 s each on 4 vCPUs (AMD EPYC), summing to 6 s.", "HSE06+SOC single point with band energies, 6 runs (14 atoms, 16 k-points, light settings): from 92 s (bands at 6 k-points) to 3.9 min (bands at 9 k-points) on 32 vCPUs (Intel Xeon), summing to 17 min.", "BoltzTraP2, band interpolation and Boltzmann transport (14 atoms, 18 bands, 810 irreducible k-points): 23 s on 4 vCPUs (AMD EPYC).", "BoltzTraP2, band interpolation and search for valleys (14 atoms, 18 bands, 810 irreducible k-points): 16 s on 4 vCPUs (AMD EPYC).", "Together these used 16 vCPU-hours."]}}